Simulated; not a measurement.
{"formula": "C9H11N3O2S", "space_group": "P-1", "property": "refractive index and optical absorption", "method": {"name": "r²SCAN+rVV10 by independent particles, moved to HSE06's gap, without excitons, local fields, phonons or spin–orbit coupling", "program": "dft", "known_error": "In our tests on three crystals of molecules or rare-gas atoms the refractive index was 6 to 9% too high, partly because their relaxed cells are denser than the measured ones."}, "notes": ["Local fields, which are strong in a molecule or a molecular ion, would lower the index most along its bonds, and can halve the birefringence, though they hardly changed a carbonate's.", "The onsets rest on HSE06's gap, which is too narrow in such crystals, and leave out excitons, which lower a real edge and so take back much of that error, or reverse it. In our two tests, that gap lay 0.3 and 0.4 eV above the measured edge of absorption.", "Coordinates of k are in the reciprocal axes of the conventional cell.", "The remaining notes are on the crystal's structure and ground state.", "In a crystal of molecules, the gap in r²SCAN+rVV10 was typically 35 to 45% narrower than by G₀W₀ in our tests."], "values": {"refractive_index_at_long_wavelengths": 1.9, "electronic_permittivity": 3.71, "refractive_index_at_589_nm": 2.02, "refractive_index_at_589_nm_by_polarisation": {"at 45° from a": 1.58, "at 27° from b": 1.92, "at 42° from c": 2.55}, "birefringence_at_long_wavelengths": 0.738, "birefringence_at_589_nm": 0.972, "abbe_number": 8.4, "onset_of_direct_absorption_at_1_per_μm_eV": 3.31, "onset_above_band_gap_eV": 0.04, "onset_of_direct_absorption_at_10_per_μm_eV": 3.33, "direct_absorption_at_589_nm_per_μm": 0, "efficiency_of_an_ideal_solar_cell_0.5_μm_thick_by_direct_absorption_percent": 2.2}, "structure": {"cell": {"a": 4.545, "b": 8.441, "c": 13.547, "alpha": 77.07, "beta": 85.88, "gamma": 75.25}, "sites": [["C", "2i", 0.0615, 0.3208, 0.1638], ["C", "2i", 0.0836, 0.0244, 0.2041], ["C", "2i", 0.1171, 0.953, 0.8729], ["C", "2i", 0.1388, 0.6566, 0.9134], ["C", "2i", 0.1483, 0.2361, 0.8264], ["C", "2i", 0.1756, 0.1612, 0.2232], ["C", "2i", 0.2162, 0.6984, 0.5553], ["C", "2i", 0.2273, 0.7924, 0.9328], ["C", "2i", 0.383, 0.129, 0.3055], ["H", "2i", 0.0972, 0.7103, 0.1715], ["H", "2i", 0.1344, 0.4258, 0.1784], ["H", "2i", 0.167, 0.902, 0.2523], ["H", "2i", 0.2212, 0.2228, 0.7493], ["H", "2i", 0.2316, 0.5333, 0.9597], ["H", "2i", 0.2667, 0.3162, 0.8517], ["H", "2i", 0.2302, 0.4507, 0.5748], ["H", "2i", 0.2455, 0.9341, 0.5607], ["H", "2i", 0.458, 0.5045, 0.6562], ["H", "2i", 0.4504, -0.0006, 0.3484], ["H", "2i", 0.4874, 0.8668, 0.0084], ["O", "2i", 0.226, 0.0773, 0.8953], ["O", "2i", 0.4201, 0.7663, 0.0096], ["N", "2i", 0.2985, 0.5382, 0.6021], ["N", "2i", 0.323, 0.8085, 0.5915], ["N", "2i", 0.4831, 0.2448, 0.3295], ["S", "2i", 0.0094, 0.2312, 0.5479]], "relaxed_in": "r²SCAN+rVV10", "starting_structure": "a measured one from the Crystallography Open Database"}, "ground_state": {"method": "r²SCAN+rVV10", "program": "dft", "energy_above_hull_meV_per_atom": 239, "magnetic_order": "none"}, "notes_on_the_results": {"notes": ["Every transition is moved up by 0.73 eV, which makes the least direct gap 3.31 eV, as in HSE06. The band gap in HSE06 is 3.27 eV, and without phonons nothing is absorbed between the two.", "The transition across r²SCAN+rVV10's least direct gap, at a point near k = (0.5, 0.2, 0.5), is weak: its Kane energy 2|p|²/m is 0.76 eV, as a mean over polarisations. The first transition at that point whose mean Kane energy is 1 eV or more lies 0.14 eV higher. But absorption is strong just above that gap, so the transition across the least direct gap doesn't describe the edge.", "Some polarisation reaches 1 per μm at 3.31 eV, and at 4.06 eV all of them do, a spread of 0.75 eV. The first polarisation lies at 34° from a and the last at 47° from a, 80° apart.", "Up to 10 eV, the mean ε₂, smoothed by 0.1 eV, has peaks of 9.0 at 3.6 eV, 3.8 at 4.8 eV and 2.8 at 6.0 eV.", "The mean indices, the absorption, its onsets and the efficiency are from n and k averaged over the three principal polarisations, whose permittivities are the eigenvalues of the complex tensor. The electronic permittivity is the mean of those eigenvalues in the static limit, and so needn't be the mean index squared.", "The remaining notes are on the crystal's structure and ground state.", "Its volume ends 5% smaller than in the measured structure from which it began. The calculation leaves out thermal and zero-point expansion."]}, "run_times": {"this_property": ["HSE06 single point with band energies (52 atoms, 24 k-points, bands at 7 k-points): 73 s on 32 vCPUs (Intel Xeon).", "r²SCAN+rVV10 single point with independent-particle optics (52 atoms, 36 k-points, 202 bands, k·p interpolation between the k-points): 54 s on 16 vCPUs (Intel Xeon).", "r²SCAN+rVV10 single point with independent-particle optics (52 atoms, 36 k-points, 1 k-point for the optics, 72 empty bands): 44 s on 16 vCPUs (Intel Xeon).", "Together these used 65 vCPU-minutes."]}}